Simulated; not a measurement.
{"formula": "MoNi4Pt5", "space_group": "P4/mmm", "property": "relaxed structure and formation energy", "method": {"name": "r²SCAN", "program": "dft", "known_error": "On magnetic metals in our tests, it missed measured formation enthalpies by 0.08 eV per atom and volumes by 2% on average. Its competing phases and elements may have used any of our builds. Put on one zero, their energies agreed within 0.13 meV per atom in nine of ten, but about one magnetic run in fifty ended in another state."}, "notes": ["A learned potential took the relaxation's first steps, and DFT finished it. No distortion of lower symmetry was looked for, except any that an order of spins or orbitals brings, so the crystal may be unstable against one.", "The values with spin–orbit coupling rest on a further run, with no atom moved and the spins started along c. All the others leave it out.", "The hull is built from a list of measured and predicted phases of these elements, in the same method. Most of those were relaxed by a learned potential and then loosely by DFT, which in a few left the potential's cell as it was.", "In our tests the cohesive energies of 22 transition metals missed by 0.4 eV per atom on average, and a compound carries its elements' errors in proportion.", "The states at the Fermi level are averaged over about 0.1 eV.", "A label such as Ni1 counts that element's sites, in the structure's order.", "The formation energy is relative to bcc Mo, ferromagnetic fcc Ni and fcc Pt.", "Our list of phases has no other structure of this formula, so none was compared.", "r²SCAN can give a metal moments that are too large, or that the real one lacks, and can choose the wrong order."], "caution": "Some of these results are doubtful; see the notes after them.", "structure": {"cell": {"a": 2.72, "c": 18.28}, "sites": [["Mo", "1a", 0, 0, 0], ["Ni", "2g", 0, 0, 0.2096], ["Ni", "2g", 0, 0, 0.4025], ["Pt", "1d", 0.5, 0.5, 0.5], ["Pt", "2h", 0.5, 0.5, 0.1079], ["Pt", "2h", 0.5, 0.5, 0.3059]], "relaxed_in": "r²SCAN", "before_relaxation": {"source": "a calculated one from the Alexandria database", "space_group": "P4/mmm", "cell": {"a": 2.731, "c": 18.583}, "sites": [["Mo", "1a", 0, 0, 0], ["Ni", "2g", 0, 0, 0.2086], ["Ni", "2g", 0, 0, 0.4023], ["Pt", "1d", 0.5, 0.5, 0.5], ["Pt", "2h", 0.5, 0.5, 0.1072], ["Pt", "2h", 0.5, 0.5, 0.3051]]}}, "values": {"formation_energy_eV_per_atom": -0.168, "energy_above_hull_meV_per_atom": 32, "cohesive_energy_eV_per_atom": 5.43, "band_gap_eV": 0.0, "states_at_fermi_level_per_eV_per_atom": 0.97, "unenhanced_sommerfeld_coefficient_mJ_per_K2_per_mol_of_atoms": 2.29, "density_g_per_cm3": 16.04, "volume_Å3_per_atom": 13.52, "magnetic_order": "antiferromagnetic", "kind_of_order_is_decided_in_this_method": false, "net_moment_μB_per_formula_unit": 0.0, "formation_energy_with_spin_orbit_eV_per_atom": -0.161, "band_gap_with_spin_orbit_eV": 0.0, "states_at_fermi_level_with_spin_orbit_per_eV_per_atom": 0.97, "dimensions_of_bonding": 3, "is_polar": false, "nearest_neighbours_Å": {"Ni–Pt": 2.61, "Mo–Mo": 2.72}, "neighbours": {"Mo": "4 Mo at 2.72 Å and 8 Pt at 2.75 Å [cuboctahedron]", "Ni1": "8 Pt (4 at 2.61 and 4 at 2.67 Å) and 4 Ni at 2.72 Å [cuboctahedron]", "Ni2": "8 Pt (4 at 2.61 and 4 at 2.62 Å) and 4 Ni at 2.72 Å [cuboctahedron]", "Pt1": "8 Ni at 2.62 Å and 4 Pt at 2.72 Å [cuboctahedron]", "Pt2": "4 Ni at 2.67 Å, 4 Pt at 2.72 Å and 4 Mo at 2.75 Å [cuboctahedron]", "Pt3": "8 Ni at 2.61 Å and 4 Pt at 2.72 Å [cuboctahedron]"}, "shortest_distances_of_other_pairs_Å": {"Mo–Ni": 3.83}, "lowest_mixture_of_other_formulas": [{"formula": "NiPt", "space_group": "P4/mmm", "share_of_atoms": 0.5, "formation_energy_eV_per_atom": -0.132, "structure_is_from": "the Materials Project"}, {"formula": "MoPt2", "space_group": "Immm", "share_of_atoms": 0.3, "formation_energy_eV_per_atom": -0.387, "structure_is_from": "the Materials Project"}, {"formula": "Ni3Pt", "space_group": "Pm-3m", "share_of_atoms": 0.2, "formation_energy_eV_per_atom": -0.09, "structure_is_from": "the Materials Project"}], "energy_above_that_mixture_meV_per_atom": 32}, "notes_on_the_results": {"notes": ["The magnetic order is undecided, since the lowest states are too close to rank with confidence."]}, "run_times": {"relaxation_and_ground_state": ["The learned potential PET-OMat, first guess at the structure, which DFT may not use (10 atoms): 10 s on 4 vCPUs (AMD EPYC).", "r²SCAN single point, 12 runs (10 atoms): from 6 s (72 k-points, spin-polarised) to 38 s (392 k-points, spin-polarised, light settings) on 4 vCPUs (AMD EPYC), summing to 4.2 min.", "r²SCAN single point, 32 runs (spin-polarised): from 14 s (10 atoms, 676 k-points) to 2.0 min (20 atoms, 200 k-points, light settings) on 16 vCPUs, summing to 19 min.", "r²SCAN relaxation (10 atoms, 288 k-points, spin-polarised, 5 steps): 23 s on 16 vCPUs (AMD EPYC).", "r²SCAN single point with band energies (20 atoms, 338 k-points, bands at 134 k-points, spin-polarised): 64 s on 16 vCPUs (AMD EPYC).", "r²SCAN single point with density of states (20 atoms, 121 k-points, 968-point k-mesh for the density of states, spin-polarised): 48 s on 16 vCPUs (AMD EPYC).", "r²SCAN+SOC single point with density of states (20 atoms, 121 k-points, 968-point k-mesh for the density of states): 3.2 min on 16 vCPUs (AMD EPYC).", "Together these used 6.8 vCPU-hours."]}}